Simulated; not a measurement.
{"formula": "K3Lu(PO4)2", "space_group": "P2_1/m", "property": "relaxed structure and formation energy", "method": {"name": "r²SCAN", "program": "dft", "known_error": "On oxides and halides in our tests, it missed measured formation enthalpies by 0.07 eV per atom and volumes by 1% on average. Its competing phases and elements may have used any of our builds. Put on one zero, their energies agreed within 0.13 meV per atom in nine of ten, but about one magnetic run in fifty ended in another state."}, "notes": ["A learned potential took the relaxation's first steps, and DFT finished it. No distortion of lower symmetry was looked for, except any that an order of spins or orbitals brings, so the crystal may be unstable against one.", "The hull is built from a list of measured and predicted phases of these elements, in the same method. Most of those were relaxed by a learned potential and then loosely by DFT, which in a few left the potential's cell as it was.", "A label such as K1 counts that element's sites, in the structure's order.", "The formation energy is relative to bcc K, hcp Lu (ferromagnetic in r²SCAN, unlike the real metal; the moments lower that metal by about 25 meV per Lu atom), black P (measured enthalpies usually start from red P or else from white P, which lies higher) and O₂ molecules.", "The gap in r²SCAN is typically 20 to 30% too narrow, by our tests."], "structure": {"cell": {"a": 7.359, "b": 5.597, "c": 9.274, "beta": 90.89}, "sites": [["K", "2e", 0.0029, 0.25, 0.1915], ["K", "2e", 0.2962, 0.25, 0.9202], ["K", "2e", 0.8644, 0.25, 0.5862], ["Lu", "2e", 0.5078, 0.25, 0.2871], ["P", "2e", 0.3173, 0.25, 0.5726], ["P", "2e", 0.726, 0.25, 0.9077], ["O", "2e", 0.2122, 0.25, 0.4269], ["O", "2e", 0.519, 0.25, 0.5335], ["O", "2e", 0.6672, 0.25, 0.067], ["O", "2e", 0.9326, 0.25, 0.8962], ["O", "4f", 0.2693, 0.0254, 0.662], ["O", "4f", 0.3519, 0.525, 0.1686]], "relaxed_in": "r²SCAN", "before_relaxation": {"source": "a calculated one from the Materials Project", "space_group": "P2_1/m", "cell": {"a": 7.512, "b": 5.655, "c": 9.358, "beta": 91.39}, "sites": [["K", "2e", 0.0026, 0.25, 0.1917], ["K", "2e", 0.2952, 0.25, 0.9197], ["K", "2e", 0.8614, 0.25, 0.5858], ["Lu", "2e", 0.5091, 0.25, 0.2856], ["P", "2e", 0.3188, 0.25, 0.5713], ["P", "2e", 0.7237, 0.25, 0.9068], ["O", "2e", 0.2086, 0.25, 0.4283], ["O", "2e", 0.5163, 0.25, 0.5278], ["O", "2e", 0.6669, 0.25, 0.0659], ["O", "2e", 0.9285, 0.25, 0.896], ["O", "4f", 0.2755, 0.0256, 0.662], ["O", "4f", 0.3535, 0.5252, 0.1698]]}}, "values": {"formation_energy_eV_per_atom": -2.804, "energy_above_hull_meV_per_atom": 0, "cohesive_energy_eV_per_atom": 5.4, "band_gap_eV": 6.01, "gap_is_direct": false, "least_direct_gap_eV": 6.08, "density_g_per_cm3": 4.19, "volume_Å3_per_atom": 13.64, "magnetic_order": "none", "dimensions_of_bonding": 3, "is_polar": false, "nearest_neighbours_Å": {"P–O": 1.53, "Lu–O": 2.2, "K–O": 2.58}, "neighbours": {"K1": "9 O at 2.65 to 3.00 Å", "K2": "10 O at 2.68 to 3.03 Å", "K3": "11 O at 2.58 to 3.30 Å", "Lu": "7 O at 2.20 to 2.55 Å [2 more O at 3.26 Å]", "P1 and P2": "4 O at 1.53 to 1.55 Å", "O1 and O3": "1 P at 1.55 Å, 1 Lu at 2.37 to 2.55 Å and 4 K at 2.65 to 3.03 Å", "O2": "1 P at 1.53 Å, 1 Lu at 2.28 Å and 1 K at 2.58 Å", "O4": "1 P at 1.53 Å and 5 K at 2.68 to 2.95 Å", "O5": "1 P at 1.55 Å, 1 Lu at 2.29 Å and 4 K (3 at 2.71 to 2.93 and 1 at 3.30 Å)", "O6": "1 P at 1.55 Å, 1 Lu at 2.20 Å and 4 K at 2.80 to 3.07 Å"}, "shortest_distances_of_other_pairs_Å": {"K–P": 3.17, "K–K": 3.34, "K–Lu": 3.7}, "lowest_mixture_of_other_formulas": [{"formula": "K3PO4", "space_group": "Pnma", "share_of_atoms": 0.571, "formation_energy_eV_per_atom": -2.393, "structure_is_from": "the Materials Project"}, {"formula": "LuPO4", "space_group": "I4_1/amd", "share_of_atoms": 0.429, "formation_energy_eV_per_atom": -3.261, "structure_is_from": "the Materials Project"}], "energy_above_that_mixture_meV_per_atom": -38}, "measured": ["Measured on K3LuP2O8 (P-3): volume 14.68 Å³/atom (diffraction)."], "notes_on_the_results": {"notes": ["Through its 7 O, Lu shares an edge with 1 P, and corners with 5 P. Through its 4 O, P1 shares an edge with 1 Lu, and corners with 2 Lu. Through its 4 O, P2 shares corners with 3 Lu. That count leaves out K.", "Another structure of this formula, a measured one (COD 1539669) in space group P-3, lies 1 meV per atom below the crystal, which counts as a tie, and its volume is about 7% larger.", "No moments survive from a start with parallel spins.", "The band gap is indirect, from the zone-boundary point k = (0.5, 0, 0) to Γ. The least direct gap lies at Γ. Here k is in the reciprocal axes of the conventional cell."]}, "run_times": {"relaxation_and_ground_state": ["The learned potential PET-MAD, first guess at the structure, which DFT may not use (28 atoms): 15 s on 4 vCPUs (AMD EPYC).", "r²SCAN single point, 2 runs (28 atoms): 10 s (24 k-points, spin-polarised) and 12 s (100 k-points) on 16 vCPUs (AMD EPYC).", "r²SCAN relaxation (28 atoms, 24 k-points, 6 steps): 15 s on 16 vCPUs (AMD EPYC).", "r²SCAN single point with band energies, 2 runs (28 atoms, 24 k-points): 12 s (bands at 26 k-points) and 13 s (bands at 67 k-points) on 16 vCPUs (AMD EPYC).", "Together these used 18 vCPU-minutes."]}}